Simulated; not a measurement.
{"formula": "Co2IrPd", "space_group": "P4/mmm", "property": "relaxed structure and formation energy", "method": {"name": "r²SCAN", "program": "dft", "known_error": "On magnetic metals in our tests, it missed measured formation enthalpies by 0.08 eV per atom and volumes by 2% on average. Its competing phases and elements may have used any of our builds. Put on one zero, their energies agreed within 0.13 meV per atom in nine of ten, but about one magnetic run in fifty ended in another state."}, "notes": ["A learned potential took the relaxation's first steps, and DFT finished it. No distortion of lower symmetry was looked for, except any that an order of spins or orbitals brings, so the crystal may be unstable against one.", "The values with spin–orbit coupling rest on a further run, with no atom moved and the spins started along c. All the others leave it out.", "The hull is built from a list of measured and predicted phases of these elements, in the same method. Most of those were relaxed by a learned potential and then loosely by DFT, which in a few left the potential's cell as it was.", "In our tests the cohesive energies of 22 transition metals missed by 0.4 eV per atom on average, and a compound carries its elements' errors in proportion.", "The states at the Fermi level are averaged over about 0.1 eV.", "Our list of phases has no other structure of this formula, so none was compared.", "r²SCAN puts the magnetic metals Cr, Fe and Co too low in energy beside many of their compounds, so one that has been made can seem unstable, most of all where that element is among its competing phases. In our tests, the formation energies of CoSb, Co₂P, Zr₂Co, HfCo₂, FeGe, FeSi and Cr₃Si lay about 0.1 to 0.2 eV per atom above measured ones, but those of Pt's alloys with Cr or Fe (CrPt₃, FePt, FePt₃ and Fe₃Pt) lay about as far below.", "The magnetic orders were compared without spin–orbit coupling, which is strong on Ir, and can change which is lowest.", "r²SCAN can give a metal moments that are too large, or that the real one lacks, and can choose the wrong order."], "values": {"formation_energy_eV_per_atom": 0.055, "energy_above_hull_meV_per_atom": 64, "cohesive_energy_eV_per_atom": 5.11, "band_gap_eV": 0.0, "states_at_fermi_level_per_eV_per_atom": 0.74, "unenhanced_sommerfeld_coefficient_mJ_per_K2_per_mol_of_atoms": 1.74, "density_g_per_cm3": 13.15, "volume_Å3_per_atom": 13.15, "magnetic_order": "ferromagnetic", "kind_of_order_is_decided_in_this_method": true, "net_moment_μB_per_formula_unit": 5.46, "formation_energy_with_spin_orbit_eV_per_atom": 0.054, "band_gap_with_spin_orbit_eV": 0.0, "states_at_fermi_level_with_spin_orbit_per_eV_per_atom": 0.76, "dimensions_of_bonding": 3, "is_polar": false, "nearest_neighbours_Å": {"Co–Ir": 2.6, "Co–Pd": 2.66}, "neighbours": {"Co": "4 Ir at 2.60 Å, 4 Pd at 2.66 Å and 4 Co at 2.69 Å [cuboctahedron]", "Ir": "8 Co at 2.60 Å and 4 Ir at 2.69 Å [cuboctahedron]", "Pd": "8 Co at 2.66 Å and 4 Pd at 2.69 Å [cuboctahedron]"}, "shortest_distances_of_other_pairs_Å": {"Ir–Pd": 3.63}, "lowest_mixture_of_other_formulas": [{"formula": "CoPd2", "space_group": "I4/mmm", "share_of_atoms": 0.375, "formation_energy_eV_per_atom": -0.025, "structure_is_from": "Alexandria"}, {"formula": "Co", "share_of_atoms": 0.375}, {"formula": "Ir", "share_of_atoms": 0.25}], "energy_above_that_mixture_meV_per_atom": 64}, "structure": {"cell": {"a": 2.692, "c": 7.256}, "sites": [["Co", "2g", 0, 0, 0.2447], ["Ir", "1c", 0.5, 0.5, 0], ["Pd", "1d", 0.5, 0.5, 0.5]], "relaxed_in": "r²SCAN", "before_relaxation": {"source": "a calculated one from the Alexandria database", "space_group": "P4/mmm", "cell": {"a": 2.677, "c": 7.336}, "sites": [["Co", "2g", 0, 0, 0.2445], ["Ir", "1c", 0.5, 0.5, 0], ["Pd", "1d", 0.5, 0.5, 0.5]]}}, "notes_on_the_results": {"notes": ["The formation energy is relative to ferromagnetic fcc Co (lower in r²SCAN than its usual form), fcc Ir and fcc Pd (ferromagnetic in r²SCAN, unlike the real metal; the moments lower that metal by about 10 meV per Pd atom)."]}, "run_times": {"relaxation_and_ground_state": ["The learned potential PET-OMat, first guess at the structure, which DFT may not use (4 atoms): 11 s on 4 vCPUs (AMD EPYC).", "r²SCAN single point, 20 runs: from 10 s (4 atoms, 588 k-points, light settings) to 1.9 min (8 atoms, 400 k-points, spin-polarised, light settings) on 4 vCPUs (Intel Xeon), summing to 10 min.", "r²SCAN single point (8 atoms, 400 k-points, spin-polarised, light settings): 10 s on 16 vCPUs (AMD EPYC).", "r²SCAN relaxation (4 atoms, 726 k-points, spin-polarised, 6 steps): 36 s on 4 vCPUs (Intel Xeon).", "r²SCAN relaxation, 5 runs (spin-polarised): from 10 s (8 atoms, 810 k-points, 5 steps) to 27 s (8 atoms, 384 k-points, 7 steps) on 16 vCPUs, summing to 92 s.", "r²SCAN single point with band energies (4 atoms, 3,888 k-points, bands at 355 k-points, spin-polarised): 15 s on 16 vCPUs (AMD EPYC).", "r²SCAN single point with density of states (4 atoms, 3,200 k-points, spin-polarised): 41 s on 16 vCPUs (Intel Xeon).", "r²SCAN+SOC single point with density of states (4 atoms, 3,200 k-points): 40 s on 16 vCPUs (Intel Xeon).", "Together these used 96 vCPU-minutes."]}}